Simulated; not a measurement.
{"formula": "Fe2Si", "space_group": "P4/mmm", "property": "altermagnetism and spin splitting", "method": {"name": "r²SCAN", "program": "dft", "known_error": "Its classing of a given order agreed with a second analysis for all 137 antiferromagnets in our tests, so it is as sure as the calculated order and structure."}, "notes": ["These values belong to the calculated collinear order, which may well not be the real one, and another order would have others.", "In the calculated order, spins are parallel out to 4.87 Å, and opposed in all of the Fe3–Fe3 pairs at 5.37 Å and in none of the Fe2–Fe2 pairs at 5.57 Å. An element's sites are numbered as they come in the structure. The real crystal's pattern can be another.", "The remaining notes are on the crystal's structure and ground state.", "r²SCAN puts the magnetic metals Cr, Fe and Co too low in energy beside many of their compounds, so one that has been made can seem unstable, most of all where that element is among its competing phases.", "r²SCAN can give a metal moments that are too large, or that the real one lacks, and can choose the wrong order."], "caution": "The crystal's structure or ground state is in some doubt; see the notes after the results.", "structure": {"cell": {"a": 2.787, "c": 8.231}, "sites": [["Fe", "1a", 0, 0, 0], ["Fe", "1d", 0.5, 0.5, 0.5], ["Fe", "2g", 0, 0, 0.3259], ["Si", "2h", 0.5, 0.5, 0.1663]], "relaxed_in": "r²SCAN", "starting_structure": "a calculated one from the Alexandria database"}, "values": {"is_altermagnet": false, "largest_spin_moment_within_a_sphere_μB": 2.87}, "ground_state": {"method": "r²SCAN", "program": "dft", "energy_above_hull_meV_per_atom": 83, "magnetic_order": "antiferromagnetic", "kind_of_order_is_decided_in_this_method": false}, "notes_on_the_results": {"notes": ["It isn't an altermagnet, since a translation takes one spin's atoms to the other's, which makes the two spins' bands the same at every k-point. None of the orders that were searched is one.", "The remaining notes are on the crystal's structure and ground state.", "Another structure of this formula, one from the Materials Project in space group P-3m1, lies 55 meV per atom below the crystal.", "The magnetic order is undecided, since the lowest states are too close to rank with confidence."]}}